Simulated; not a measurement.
{"formula": "BaSr3Ti4O12", "space_group": "P4/mmm", "property": "relaxed structure and formation energy", "method": {"name": "r²SCAN", "program": "dft", "known_error": "On oxides and halides in our tests, it missed measured formation enthalpies by 0.07 eV per atom and volumes by 1% on average. Its competing phases and elements may have used one too. Put on one zero, their energies agreed within 0.13 meV per atom in nine of ten, but about one magnetic run in fifty ended in another state."}, "notes": ["A learned potential took the relaxation's first steps, and DFT finished it. No distortion of lower symmetry was looked for, except any that an order of spins or orbitals brings, so the crystal may be unstable against one.", "The hull is built from a list of measured and predicted phases of these elements, in the same method. Most of those were relaxed by a learned potential and then loosely by DFT, which in a few left the potential's cell as it was.", "In our tests the cohesive energies of 22 transition metals missed by 0.4 eV per atom on average, and a compound carries its elements' errors in proportion.", "A label such as Sr1 counts that element's sites, in the structure's order.", "The formation energy is relative to bcc Ba, fcc Sr (ferromagnetic in r²SCAN, unlike the real metal; the moments lower that metal by about 8 meV per Sr atom), ω-Ti (lower in r²SCAN than its usual form) and O₂ molecules.", "Our list of phases has no other structure of this formula, so none was compared.", "The relaxed crystal is itself among the listed phases, one from the Materials Project.", "The gap in r²SCAN is typically 20 to 30% too narrow, by our tests."], "caution": "Some of these results are doubtful; see the notes after them.", "values": {"formation_energy_eV_per_atom": -3.439, "energy_above_hull_meV_per_atom": 4, "cohesive_energy_eV_per_atom": 6.45, "band_gap_eV": 2.22, "density_g_per_cm3": 5.36, "volume_Å3_per_atom": 12.13, "magnetic_order": "none", "dimensions_of_bonding": 3, "is_polar": false, "nearest_neighbours_Å": {"Ti–O": 1.94, "Sr–O": 2.74, "Ba–O": 2.78}, "neighbours": {"Ba": "12 O (4 at 2.78 and 8 at 2.84 Å) [BaO₁₂ cuboctahedron]", "Sr1 and Sr2": "12 O at 2.74 to 2.78 Å [SrO₁₂ cuboctahedron]", "Ti1 and Ti2": "6 O at 1.94 to 2.02 Å [TiO₆ octahedron]", "O1": "2 Ti at 2.02 Å (180° apart) and 4 Ba at 2.78 Å", "O2, O3 and O5": "2 Ti at 1.94 to 1.96 Å (180° apart) and 4 Sr at 2.76 to 2.78 Å", "O4": "2 Ti at 1.96 Å (178° apart), 2 Sr at 2.74 Å and 2 Ba at 2.84 Å"}, "shortest_distances_of_other_pairs_Å": {"Sr–Ti": 3.39, "Ba–Ti": 3.44, "Ti–Ti": 3.89, "Sr–Sr": 3.89, "Ba–Ba": 3.93, "Ba–Sr": 3.97}, "lowest_mixture_of_other_formulas": [{"formula": "SrTiO3", "space_group": "I4/mcm", "share_of_atoms": 0.75, "formation_energy_eV_per_atom": -3.454, "structure_is_from": "the Materials Project"}, {"formula": "BaTiO3", "space_group": "R3m", "share_of_atoms": 0.25, "formation_energy_eV_per_atom": -3.408, "structure_is_from": "the Materials Project"}], "energy_above_that_mixture_meV_per_atom": 4}, "measured": ["Measured on Ba0.25Sr0.75TiO3 (alloy, Pm-3m): band gap 3.4 eV (film, UV-vis spectrophotometry)."], "structure": {"cell": {"a": 3.929, "c": 15.716}, "sites": [["Ba", "1a", 0, 0, 0], ["Sr", "1b", 0, 0, 0.5], ["Sr", "2g", 0, 0, 0.2524], ["Ti", "2h", 0.5, 0.5, 0.1288], ["Ti", "2h", 0.5, 0.5, 0.3762], ["O", "1c", 0.5, 0.5, 0], ["O", "1d", 0.5, 0.5, 0.5], ["O", "2h", 0.5, 0.5, 0.2522], ["O", "4i", 0, 0.5, 0.1305], ["O", "4i", 0, 0.5, 0.3762]], "relaxed_in": "r²SCAN", "before_relaxation": {"source": "a calculated one from the Materials Project", "space_group": "P4/mmm", "cell": {"a": 3.968, "c": 15.876}, "sites": [["Ba", "1a", 0, 0, 0], ["Sr", "1b", 0, 0, 0.5], ["Sr", "2g", 0, 0, 0.2509], ["Ti", "2h", 0.5, 0.5, 0.1282], ["Ti", "2h", 0.5, 0.5, 0.3754], ["O", "1c", 0.5, 0.5, 0], ["O", "1d", 0.5, 0.5, 0.5], ["O", "2h", 0.5, 0.5, 0.2514], ["O", "4i", 0, 0.5, 0.1297], ["O", "4i", 0, 0.5, 0.3752]]}}, "notes_on_the_results": {"notes": ["Through its 12 O, Ba shares faces with 4 Ba, 2 Sr and 8 Ti, and corners with 4 Ba and 8 Sr. Through its 12 O, Sr1 shares faces with 6 Sr and 8 Ti, and corners with 12 Sr. Through its 12 O, Sr2 shares faces with 1 Ba, 5 Sr and 8 Ti, and corners with 4 Ba and 8 Sr. Through its 6 O, Ti1 shares faces with 4 Ba and 4 Sr, and corners with 6 Ti (Ti–O–Ti 178 to 180°). Through its 6 O, Ti2 shares faces with 8 Sr, and corners with 6 Ti (Ti–O–Ti 180°).", "No moments survive from a start with parallel spins.", "Whether the band gap is direct is left open, since the calculated cell is nearly 4 copies of a smaller one, whose bands it folds together."]}, "run_times": {"relaxation_and_ground_state": ["r²SCAN single point, 2 runs (20 atoms): 9 s (32 k-points, spin-polarised) and 11 s (196 k-points) on 4 vCPUs (AMD EPYC).", "r²SCAN relaxation (20 atoms, 32 k-points, 4 steps): 7 s on 4 vCPUs (AMD EPYC).", "r²SCAN single point with band energies, 2 runs (20 atoms, 32 k-points): 7 s (bands at 10 k-points) and 11 s (bands at 41 k-points) on 4 vCPUs (AMD EPYC).", "Together these used 3.0 vCPU-minutes."]}}